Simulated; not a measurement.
{"formula": "HoMo3B7", "space_group": "Pnma", "property": "relaxed structure and formation energy", "method": {"name": "r²SCAN", "program": "our DFT code", "known_error": "On compounds of trivalent lanthanides with 4f in the core in our tests, it missed measured volumes by 1.5% and five formation enthalpies by 0.1 eV per atom on average. Its competing phases and elements may have used any of our builds. Put on one zero, their energies agreed within 0.13 meV per atom in nine of ten, but about one magnetic run in fifty ended in another state."}, "notes": ["A learned potential took the relaxation's first steps, and DFT finished it. No distortion of lower symmetry was looked for, except any that an order of spins or orbitals brings, so the crystal may be unstable against one.", "The hull is built from a list of measured and predicted phases of these elements, in the same method. Most of those were relaxed by a learned potential and then loosely by DFT, which in a few left the potential's cell as it was.", "The states at the Fermi level are averaged over about 0.1 eV.", "A label such as Mo1 counts that element's sites, in the structure's order.", "Our list of phases has no other structure of this formula, so none was compared.", "Ho is calculated as trivalent, with its 4f electrons held in the core, so their moment and levels are left out. Its PAW file is pslibrary's, regenerated with an added f projector that was set by agreement with VASP.", "Holding 4f in the core leaves false steps in formation energy from one lanthanide to the next. The energy above the hull mostly cancels these steps. A frozen 4f shell overstates the lanthanides' contraction."], "structure": {"cell": {"a": 11, "b": 3.092, "c": 12.825}, "sites": [["Ho", "4c", 0.0513, 0.25, 0.1918], ["Mo", "4c", 0.118, 0.25, 0.4732], ["Mo", "4c", 0.1598, 0.25, 0.9359], ["Mo", "4c", 0.1842, 0.25, 0.7018], ["B", "4c", 0.251, 0.25, 0.3265], ["B", "4c", 0.2694, 0.25, 0.0817], ["B", "4c", 0.3141, 0.25, 0.567], ["B", "4c", 0.334, 0.25, 0.8328], ["B", "4c", 0.4322, 0.25, 0.1157], ["B", "4c", 0.4625, 0.25, 0.5183], ["B", "4c", 0.4893, 0.25, 0.8626]], "relaxed_in": "r²SCAN", "before_relaxation": {"source": "a measured one from the Crystallography Open Database", "space_group": "Pnma", "cell": {"a": 11.014, "b": 3.1, "c": 12.84}, "sites": [["Ho", "4c", 0.0471, 0.25, 0.1945], ["Mo", "4c", 0.1156, 0.25, 0.4648], ["Mo", "4c", 0.1641, 0.25, 0.9322], ["Mo", "4c", 0.187, 0.25, 0.7043], ["B", "4c", 0.2516, 0.25, 0.3258], ["B", "4c", 0.2702, 0.25, 0.0822], ["B", "4c", 0.3127, 0.25, 0.567], ["B", "4c", 0.3345, 0.25, 0.8326], ["B", "4c", 0.4308, 0.25, 0.1166], ["B", "4c", 0.4612, 0.25, 0.5181], ["B", "4c", 0.4887, 0.25, 0.8622]]}}, "values": {"formation_energy_eV_per_atom": -0.603, "energy_above_hull_meV_per_atom": 0, "band_gap_eV": 0.0, "states_at_fermi_level_per_eV_per_atom": 0.24, "unenhanced_sommerfeld_coefficient_mJ_per_K2_per_mol_of_atoms": 0.56, "density_g_per_cm3": 8.05, "volume_Å3_per_atom": 9.91, "magnetic_order_without_4f_moments": "none", "dimensions_of_bonding": 3, "is_polar": false, "nearest_neighbours_Å": {"B–B": 1.75, "Mo–B": 2.23, "Ho–B": 2.67}, "neighbours": {"Ho": "13 B (12 at 2.67 to 2.87 and 1 at 3.31 Å), 2 Ho at 3.09 Å and 7 Mo at 3.24 to 3.49 Å", "Mo1": "12 B at 2.34 to 2.54 Å and 7 Mo at 2.93 to 3.10 Å", "Mo2": "9 B at 2.23 to 2.33 Å, 5 Mo (2 at 2.93, 1 at 3.01 and 2 at 3.09 Å) and 3 Ho (2 at 3.24 and 1 at 3.49 Å)", "Mo3": "9 B at 2.24 to 2.35 Å, 4 Mo (1 at 3.01, 1 at 3.02 and 2 at 3.09 Å) and 4 Ho (2 at 3.30 and 2 at 3.31 Å)", "B1": "2 B at 1.81 Å (118° apart), 5 Mo (2 at 2.31, 2 at 2.34 and 1 at 2.38 Å) and 2 Ho at 2.79 and 3.31 Å", "B2 and B5": "3 B at 1.79 to 1.84 Å, 5 Mo at 2.23 to 2.46 Å and 1 Ho at 2.78 to 2.79 Å", "B3, B4 and B7": "3 B at 1.75 to 1.81 Å, 4 Mo at 2.24 to 2.54 Å and 2 Ho at 2.67 to 2.72 Å", "B6": "3 B (1 at 1.75 and 2 at 1.81 Å), 3 Mo (1 at 2.25 and 2 at 2.31 Å) and 3 Ho (2 at 2.71 and 1 at 2.87 Å)"}, "lowest_mixture_of_other_formulas": [{"formula": "HoMoB4", "space_group": "Pbam", "share_of_atoms": 0.545, "formation_energy_eV_per_atom": -0.699, "structure_is_from": "the Materials Project"}, {"formula": "MoB2", "space_group": "R-3m", "share_of_atoms": 0.273, "formation_energy_eV_per_atom": -0.449, "structure_is_from": "the Materials Project"}, {"formula": "MoB", "space_group": "I4_1/amd", "share_of_atoms": 0.182, "formation_energy_eV_per_atom": -0.525, "structure_is_from": "the Materials Project"}], "energy_above_that_mixture_meV_per_atom": -4}, "measured": ["Measured at an unlisted temperature: a = 11.014 Å, b = 3.100 Å and c = 12.840 Å (Izvestiya Akademii Nauk SSSR, Neorganicheskie Materialy 31, 1414, 1995; COD 1511675). The relaxed volume is 0.5% smaller. In the measured cell, the relaxed fractional coordinates put every atom within 0.12 Å of its measured place.", "Measured: volume 9.96 Å³/atom (diffraction)."], "notes_on_the_results": {"notes": ["The formation energy is relative to hcp Ho (taken without spin, though weak 5d moments would lower that metal by about 20 meV per atom in r²SCAN with 4f frozen), bcc Mo and α-rhombohedral B.", "The relaxed crystal is itself among the listed phases, one from the Materials Project, and the Materials Project or the COD lists a sample in its space group.", "No lower state came from starting with parallel spins."]}, "run_times": {"relaxation_and_ground_state": ["The learned potential PET-OMat, first guess at the structure, which DFT may not use (44 atoms): 11 s on 4 vCPUs (AMD EPYC).", "Our DFT code, r²SCAN single point, 5 runs (44 atoms): from 12 s (108 k-points, light settings) to 26 s (216 k-points) on 16 vCPUs (AMD EPYC), summing to 99 s.", "Our DFT code, r²SCAN relaxation (44 atoms, 108 k-points, 7 steps): 29 s on 16 vCPUs (AMD EPYC).", "Our DFT code, r²SCAN single point with band energies (44 atoms, 126 k-points, bands at 132 k-points): 48 s on 16 vCPUs (AMD EPYC).", "Together these used 48 vCPU-minutes."]}}